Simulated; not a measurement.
{"formula": "Mg2Pb", "space_group": "Fm-3m", "property": "sound speeds, the Debye temperature, and rough estimates of the thermal conductivity", "method": {"name": "Christoffel's equation for sound, starting from the crystal as relaxed in vdW-DF-cx", "program": "VASP 6.6.1", "run_in": "vdW-DF-cx", "by_quantity": ["Debye temperature, longitudinal speed of sound, transverse speed of sound: vdW-DF-cx, from the elastic constants"], "in_general": "The elastic constants, from strained cells in the ground state's own method, give the speeds and the Debye temperature. Cahill's model gives the conductivity of a glass, and Slack's formula a rough one for the crystal, with no scattering calculated and the anharmonicity guessed from Poisson's ratio. In our test on 51 measured crystals, with r²SCAN's elastic constants, Slack's was typically off by a factor of 2.6, either way. The ground state's own program gives the stresses. Our own scripts fit the elastic constants to them, and apply the published formulas."}, "values": {"longitudinal_sound_speed_of_a_polycrystal_in_km/s": 3.71, "shear_sound_speed_of_a_polycrystal_in_km/s": 2.23, "Debye_mean_of_the_sound_speeds_in_km/s": 2.46, "highest_sound_speed_in_any_direction_in_km/s": 3.82, "lowest_sound_speed_in_any_direction_in_km/s": 2.05, "acoustic_impedance_of_a_polycrystal_in_MRayl": 19.6, "Debye_temperature_from_the_elastic_constants_in_K": 245, "least_lattice_thermal_conductivity_at_300_K_by_Cahill's_model_in_W/(m_K)": 0.49, "lattice_thermal_conductivity_at_300_K_by_Slack's_formula_in_W/(m_K)": null}, "structure": {"cell": {"a": 6.858}, "sites": [["Mg", "8c", 0.25, 0.25, 0.25], ["Pb", "4a", 0, 0, 0]], "relaxed_in": "vdW-DF-cx", "starting_structure": "a measured one from the Crystallography Open Database"}, "notes_on_the_results": {"notes": ["Sound, from the elastic constants by VASP's vdW-DF-cx: in a polycrystal 3.71 km/s lengthwise and 2.23 in shear, from a bulk modulus of 37.8 GPa, a shear modulus of 26.2 GPa and a density of 5.27 g/cm³. Its acoustic impedance is 19.6 MRayl.", "The three waves' speeds in km/s are 3.57, 2.36 and 2.36 along a. Over all directions they range from 2.05 to 3.82.", "Debye temperature: 245 K, from a mean speed of 2.46 km/s, which is over the single crystal's directions and weights the slowest waves most.", "Cahill's model gives 0.49 W/(m K) at 300 K for the conductivity that its lattice would have as a glass, which is roughly the least that it could have.", "In vdW-DF-cx it is a metal, whose electrons carry and scatter heat, so Slack's estimate is left out."]}, "run_times": {"this_calculation": ["The learned potential PET-OMat, finite-difference Hessian to precondition DFT's relaxation, 2 runs (3 atoms): 6 to 7 s each on 4 vCPUs (AMD EPYC).", "VASP, vdW-DF-cx relaxation in a fixed cell for the elastic constants, 2 runs (3 atoms, 15×15×15 k-mesh, 3 steps): 3.8 to 4.7 min each on 16 vCPUs.", "Together these used 2.3 vCPU-hours."]}}